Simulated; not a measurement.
{"formula": "Sr8CaMg2", "space_group": "C2/m", "property": "orbital make-up of the electronic states", "method": {"name": "r²SCAN, with Löwdin's projections of the states", "program": "our DFT code", "known_error": "In our tests on 61 crystals, our DFT code and VASP agreed within 0.05 eV on a centre and 1 point on a share nine times in ten, but another choice of orbitals often changes a share by 10 to 60% of itself, and typically moves a centre by 0.1 eV, or by 0.3 for an early metal's d and 0.7 for a metal's p."}, "notes": ["Our DFT code projects the states on free atoms' orbitals, made orthogonal by Löwdin's method, and our own script averages over energy, so counts and shares are approximate."], "caution": "Some of these results are doubtful; see the notes after them.", "structure": {"cell": {"a": 19.529, "b": 6.206, "c": 9.612, "beta": 114.71}, "sites": [["Sr", "4i", 0.1121, 0, 0.4729], ["Sr", "4i", 0.1852, 0, 0.9382], ["Sr", "4i", 0.3423, 0, 0.7656], ["Sr", "4i", 0.449, 0, 0.2633], ["Ca", "2a", 0, 0, 0], ["Mg", "4i", 0.2819, 0, 0.3436]], "relaxed_in": "r²SCAN", "starting_structure": "a calculated one from the Alexandria database"}, "values": {"shares_at_the_fermi_level_percent": null}, "ground_state": {"method": "r²SCAN", "program": "our DFT code", "energy_above_hull_meV_per_atom": 57, "magnetic_order": "ferromagnetic", "kind_of_order_is_decided_in_this_method": false}, "notes_on_the_results": {"notes": ["This analysis names no shell of its elements.", "A run for this analysis departs from the ground state's: a moment differs by 0.82 μB. So one of the two isn't converged, or they are in different states. For that reason its figures, which follow, don't count as the crystal's values. States at the Fermi level, per eV and per atom of each element: Sr 4d 0.916 and Ca 3d 0.461. So the states there are 70% Sr 4d, 4% Ca 3d and 26% in other orbitals. The d shells of Sr and Ca are wide enough to take in part of their neighbours' states, so their shares can be too high. All the states, of both spins, per eV and atom: 0.955 at the Fermi level. Below it they average 1.107 over 0.3 eV and 0.776 over 1.5 eV, and above it 1.249 and 1.304. Within 1.5 eV of the Fermi level, and averaged over about 0.1 eV, that density is highest (1.44) at +0.85 eV. It is lowest (0.56) at the lower end of that range.", "The remaining notes are on the crystal's structure and ground state.", "The magnetic order is undecided, since no order with opposed spins was tried. DFT often gives a metal weak moments that the real one lacks, so this one's may not be real."]}, "run_times": {"this_property": ["Our DFT code, r²SCAN single point with density of states, 4 runs (11 atoms, 968-point k-mesh for the density of states, spin-polarised): from 3.3 min (144 k-points) to 19 min (486 k-points) on 16 vCPUs, summing to 48 min."]}}